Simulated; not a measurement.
{"formula": "Zn2V2O7", "space_group": "C2/c", "property": "point defect", "of": {"defect": "interstitial V"}, "method": {"name": "DD-RSH-CAM supercell at one k-point, with the atoms held where r²SCAN left them after a search in PBEsol, and corrected for its size", "program": "VASP 6.6.1, with our DFT code for the band gap and the permittivities, and pydefect 0.10.1 for the correction", "known_error": "This sort of defect wasn't checked systematically, but donors' levels deeper than 0.1 eV were 0.4 eV from measured ones on average, and anion vacancies' 0.2 eV."}, "notes": ["Charges from +5 to −1 were calculated, in a supercell of 88 atoms whose images lie 10.1 Å apart. There, at one mean-value k-point, away from Γ, VASP relaxed 38 defect structures with PBEsol, and then, with r²SCAN, the best at each charge that the defect held. A relaxation stops, often at its first step in the second functional, once it is predicted to gain under 4 meV more in the first or 8 meV in the second, and that gain is counted. One that runs out of steps may have up to 50 meV left. The size correction (after Kumagai and Oba) uses a static permittivity of 8.7 to 10.6 by axis.", "Only its likeliest places were calculated, so a lower one may have been missed. Only the nearest neighbours are listed, so longer bonds may be left out.", "The remaining notes are on the crystal's structure and ground state.", "In our tests on thirteen oxides of pentavalent V, the gap in r²SCAN was from 13% narrower than the measured one to 30% wider, and more often wider."], "caution": "Some of these results are doubtful; see the notes after them.", "structure": {"cell": {"a": 7.47, "b": 8.262, "c": 10.1, "beta": 111.62}, "sites": [["Zn", "8f", 0.1773, 0.0744, 0.4791], ["V", "8f", 0.2436, 0.255, 0.7936], ["O", "4e", 0, 0.6879, 0.25], ["O", "8f", 0.1108, 0.096, 0.105], ["O", "8f", 0.2156, 0.2703, 0.3618], ["O", "8f", 0.2169, 0.4163, 0.1143]], "relaxed_in": "r²SCAN", "starting_structure": "a calculated one from the Materials Project"}, "values": {"host_band_gap_eV": 5.81, "stable_charges": null, "transition_levels": [{"charges": "+5/+3", "above_valence_band_eV": null, "below_conduction_band_eV": null}, {"charges": "+3/+2", "above_valence_band_eV": null, "below_conduction_band_eV": null}, {"charges": "+2/+1", "above_valence_band_eV": null, "below_conduction_band_eV": null}, {"charges": "+1/0", "above_valence_band_eV": null, "below_conduction_band_eV": null}]}, "ground_state": {"method": "r²SCAN", "program": "our DFT code", "energy_above_hull_meV_per_atom": 0, "magnetic_order": "none"}, "notes_on_the_results": {"notes": ["VASP then ran DD-RSH-CAM on seven of the defect's structures and on the perfect cell, with the atoms held. Those are the states that were stable in r²SCAN or might become so, and the hybrid hasn't tested any other charge. The valence-band top is the perfect cell's highest level, moved by r²SCAN's step from its k-point to the true top, and the gap of 5.8 eV is DD-RSH-CAM's by our DFT code. DD-RSH-CAM's share of exact exchange falls from 100% at short range to 24% at long range, which is the inverse of the crystal's electronic permittivity, and is half way between at 0.4 Å. Where a band edge is made of d levels whose shell isn't full, DD-RSH-CAM's gap can be far too wide: by 1 to 3 eV in the monoxides from MnO to NiO (Liu et al., 2020, J. Phys.: Condens. Matter 32, 015502). In our tests it is 0.7 eV too wide in TiO₂, whose shell is empty, and in LiCoO₂, whose cobalt has no moment, it is 6.5 eV where HSE06 gives 4.2.", "As the Fermi level rises through the gap, the defect's charge seems to go from +5 to +3, then +2, then +1, then 0. (+5/+3) isn't settled, and came out 1.33 eV above the valence-band top and 4.48 eV below the conduction-band bottom. It takes more than one electron at once (negative U), and there the charge +4 lies 0.61 eV higher. (+3/+2) isn't settled, and came out 2.24 eV above the valence-band top and 3.57 eV below the conduction-band bottom. (+2/+1) isn't settled, and came out 2.60 eV above the valence-band top and 3.21 eV below the conduction-band bottom. (+1/0) isn't settled, and came out 3.51 eV above the valence-band top and 2.30 eV below the conduction-band bottom. No negative state was found to be stable in the gap.", "Counting from the valence-band top, the study from r²SCAN's energies, in HSE06's gap of 4.0 eV, has (+5/+3) at 1.32 eV; (+3/+2) at 2.22 eV; (+2/+1) at 2.67 eV; (+1/0) at 3.12 eV. That puts (+5/+3) 2.71 eV, (+3/+2) 1.82 eV, (+2/+1) 1.36 eV and (+1/0) 0.92 eV below HSE06's conduction-band bottom. Not all of that study's levels are settled.", "At a charge of +3, with two unpaired electrons and 93% of the atoms' spin on one V, it has 5 O at 1.88 to 2.19 Å, and one Zn atom has moved 1.7 Å away from it. At a charge of +2, with one unpaired electron and 96% of the atoms' spin on two V, it has 5 O at 1.91 to 2.07 Å, and one Zn atom has moved 1.3 Å away from it. At a charge of +5, it has 4 O at 1.66 to 1.93 Å, and one Zn atom has moved 1.5 Å away from it. At a charge of +1, with two unpaired electrons and 96% of the atoms' spin on three V, it has 5 O at 1.94 to 2.11 Å, and one Zn atom has moved 1.3 Å away from it. At a charge of 0, with one unpaired electron and 96% of the atoms' spin on four V, it has 5 O at 1.98 to 2.13 Å.", "At a charge of 0, DD-RSH-CAM leaves a force of 5.6 eV/Å, net of any in the perfect cell, on an atom, so that state might gain up to some tenths of an eV by relaxing.", "Where V has a partly filled d or f shell, its levels are less sure, since its structures and spins are r²SCAN's, and a hybrid too can misplace such a shell. At a charge of 0 the host's own atoms have taken moments in the hybrid, which the runs without spin lack. That can make it far too stable, so these levels and energies can't be trusted. At a charge of +5 the correction for the cell's size is 4.0 eV. It takes the charge as a point, and hasn't been tested here at so high a charge, so what rests on that state is less sure than usual."]}, "run_times": {"this_property": ["Our DFT code, r²SCAN DFPT permittivity and Born charges with their ground state (22 atoms, 48 k-points, further k-points of its own for the field's response): 16 s on 16 vCPUs (AMD EPYC).", "Our DFT code, RPA@r²SCAN dielectric matrix at one q-point with its ground state (22 atoms, 3 k-points, 1,209 empty bands, 150 eV screening cutoff): 27 s on 16 vCPUs (AMD EPYC).", "Our DFT code, DD-RSH-CAM single point (22 atoms, 30 k-points): 93 s on 16 vCPUs (AMD EPYC).", "Our DFT code, DD-RSH-CAM's screened stand-in single point with band energies (22 atoms, 30 k-points, bands at 2 k-points): 1.9 min on 16 vCPUs (AMD EPYC).", "Our DFT code, r²SCAN single point (22 atoms, 30 k-points): 11 s on 4 vCPUs (AMD EPYC).", "Our DFT code, HSE06 single point with band energies (22 atoms, 30 k-points, bands at 2 k-points): 1.9 min on 16 vCPUs (AMD EPYC).", "Our DFT code, r²SCAN single point with band energies (22 atoms, 75 k-points, bands at 4 k-points): 13 s on 4 vCPUs (AMD EPYC).", "Our DFT code, r²SCAN DFPT Γ-point phonons, permittivity and Born charges with their ground state (22 atoms, 48 k-points, further k-points of its own for the field's response): 45 s on 16 vCPUs (AMD EPYC).", "pydefect, finite-size charge corrections, 47 runs: 2 to 4 s each on 4 vCPUs, summing to 2.0 min.", "Its runs, timed or not, include those on the perfect crystal, and the semilocal search for the defect's structures."]}}